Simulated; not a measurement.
{"formula": "Ti2Mn2RhIrGe2", "space_group": "P-4m2", "property": "magnetic ground state among collinear orders", "method": {"name": "r²SCAN", "program": "dft", "known_error": "On insulators without a U in our tests, it told rightly whether a magnet has a net moment or is an antiferromagnet in 124 of 135, missed measured ordered moments by 0.4 μB on average, and gave an order to 9 of 22 that really have none. Its competing phases and elements may have used any of our builds. Put on one zero, their energies agreed within 0.13 meV per atom in nine of ten, but about one magnetic run in fifty ended in another state."}, "notes": ["The values leave out spin–orbit coupling.", "In an intermetallic compound, boride, carbide or silicide of a transition metal, the gap in r²SCAN can be too wide as well as too narrow."], "structure": {"cell": {"a": 4.211, "c": 5.956}, "sites": [["Ti", "2g", 0, 0.5, 0.2499], ["Mn", "1a", 0, 0, 0], ["Mn", "1c", 0.5, 0.5, 0.5], ["Rh", "1b", 0.5, 0.5, 0], ["Ir", "1d", 0, 0, 0.5], ["Ge", "2g", 0, 0.5, 0.7527]], "relaxed_in": "r²SCAN", "starting_structure": "a calculated one from the Open Quantum Materials Database"}, "values": {"magnetic_order": "none", "kind_of_order_is_decided_in_this_method": true, "net_moment_μB_per_formula_unit": 0.0}, "ground_state": {"method": "r²SCAN", "program": "dft", "energy_above_hull_meV_per_atom": 152}, "notes_on_the_results": {"notes": ["This is the lowest state found from six collinear starts. With the two compared states relaxed and with the full k-points, the best magnetic state is ferrimagnetic, with moments of up to 3.3 μB, and lies 109 meV per Mn higher."]}}